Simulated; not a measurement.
{"formula": "Pt2Ga5", "space_group": "C2/c", "property": "optical response and colour of a metal", "method": {"name": "r²SCAN", "program": "dft", "known_error": "In our tests on 21 metals, its reflectance near 633 nm missed the measured one by 4 percentage points in the median, but by 19 to 28 in copper, TiN and AuAl₂, and in an earlier test by 38 in VN."}, "notes": ["The spectrum is that of independent particles, without local fields or spin–orbit coupling. The free electrons' damping isn't calculated, but taken as 0.1 eV. The transitions between bands are smeared by 0.1 eV, and their lifetimes, which would smooth peaks and dips, are left out.", "A reflectance is a flat surface's at normal incidence, and the colour is that of its mirror reflection in daylight. They and ε are means over polarisations. The film is free-standing and has that mean ε, and the sunlight is AM1.5G. The sphere is far smaller than the wavelength, and a value for a range is a mean over photon energy.", "The lowest plasmon is taken as the first energy at which ε₁ rises through zero with an ε₂ under 2, or under 5 if that zero is sharp. The strongest peak of energy loss can lie far higher. Over 8 eV ε₁ often grazes zero, so the plasmon can be many eV wide, and another zero could have counted. Its energy hasn't been tested against measurement."], "values": {"unscreened_plasma_energy_of_free_electrons_eV": 3.5, "least_unscreened_plasma_energy_over_polarisations_eV": 3.14, "polarisation_of_plasmon_and_onset": "in the direction in which the crystal conducts best", "lowest_plasmon_eV": 15.16, "interband_onset_eV": null, "reflectance_percent": {"450 nm": 63, "550 nm": 62, "633 nm": 61, "650 nm": 61}, "permittivity_at_633_nm": {"ε1": 1.9, "ε2": 33}, "interband_ε2": {"0.5 eV": 53, "0.75 eV": 38, "1 eV": 35, "1.25 eV": 35, "1.5 eV": 37, "2 eV": 33, "3 eV": 18, "5 eV": 6.7}, "colour_CIELAB": {"L*": 83, "a*": 0, "b*": -1, "C*": 1}, "sunlight_absorbed_by_an_opaque_piece_percent": 39, "daylight_through_a_10_nm_film_percent": 13, "width_of_hyperbolic_range_eV": 0.0, "absorption_of_a_small_sphere_in_water_um2_per_um3": {"400 to 700 nm": 10, "700 to 1350 nm": 3.3}, "mean_interband_ε2_from_800_to_2500_nm": 38}, "structure": {"cell": {"a": 12.087, "b": 6.25, "c": 6.424, "beta": 96.28}, "sites": [["Pt", "8f", 0.1032, 0.2273, 0.1105], ["Ga", "4e", 0, 0.8944, 0.25], ["Ga", "8f", 0.0944, 0.3892, 0.4646], ["Ga", "8f", 0.218, 0.0402, 0.85]], "relaxed_in": "r²SCAN", "starting_structure": "a calculated one from the Alexandria database"}, "ground_state": {"method": "r²SCAN", "program": "dft", "energy_above_hull_meV_per_atom": 83, "magnetic_order": "none"}, "notes_on_the_results": {"notes": ["The free electrons' plasma energy is 3.50 eV (4.0 at 19° from c, 3.3 along b and 3.1 at 25° from a). The plasmon is given for light polarised in the direction in which the crystal conducts best. That polarisation's ε₁ first rises through zero at 0.77 eV, but with an ε₂ of 35 that is too damped to count as a plasmon. The lowest zero that is sharp, or has little loss, is the plasmon at 15.16 eV.", "For light polarised in the direction in which the crystal conducts best, the ε₂ of the transitions between bands is already over 1 at 0.3 eV, the lowest energy that is looked at, so no onset is given. A clear window, in which it stays under 1 just above the plasmon, is looked for only where the plasmon lies under 5 eV.", "At 633 nm, by axis, ε is −2.9 + 30i at 27° from c, 2.4 + 33i along b and 6.3 + 37i at 34° from a.", "The absorption of a small sphere of it in water has no strong, clear peak between 0.5 and 5 eV, but rises to 80 μm² per μm³ by 5 eV. The sphere's plasmon needs ε₁ near −3.5 and a small ε₂.", "From 1.74 eV to 2.34 eV, ε₁ is negative for one polarisation and positive for another, and that is the widest of several such stretches. But to count as hyperbolic it has to be larger in size than ε₂ in both, and no such range is 0.05 eV wide. Within that stretch it comes nearest at 2.08 eV, where ε is −4.3 + 30i at 39° from c and 4.8 + 34i at 45° from a."]}, "run_times": {"this_property": ["r²SCAN single point with independent-particle optics (14 atoms, 288 k-points, 144-point k-mesh for the optics, 194 bands, k·p interpolation between the k-points): 89 s on 16 vCPUs (Intel Xeon)."]}}